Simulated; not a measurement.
{"formula": "CuP2O6", "space_group": "C2/c", "property": "vacancy", "of": {"defect": "O vacancy", "site": ["O", "8f", 0.2196, 0.4078, 0.8284], "charge": 0}, "method": {"name": "r²SCAN supercell, relaxed in a fixed cell", "program": "dft", "known_error": "In 25 pure metals the vacancy's energy was 0.3 eV from the measured one on average and up to 1.1 eV off, and O's in twelve oxides 0.8 eV and up to 1.9; no alloy or metallic compound was checked, and of magnetic compounds only two oxides, whose O vacancies were 0.3 and 0.9 eV too high."}, "notes": ["It is in an antiferromagnetic supercell of 108 atoms that repeats every 9.5 Å.", "In the compound the chemical potential of O is at most its element's, and wherever it is lower, the vacancy costs less by as much.", "Only the neutral defect was calculated, though in a crystal with a gap a charged one may cost less.", "An element's sites are numbered in the order in which the structure lists them.", "The remaining notes are on the crystal's structure and ground state.", "r²SCAN can choose the wrong magnetic order, or give one to a crystal that really has none."], "caution": "The crystal's structure or ground state is in some doubt; see the notes after the results.", "structure": {"cell": {"a": 12.777, "b": 8.054, "c": 9.526, "beta": 118.61}, "sites": [["Cu", "4c", 0.25, 0.25, 0], ["Cu", "4e", 0, 0.5544, 0.25], ["P", "8f", 0.0113, 0.2432, 0.4769], ["P", "8f", 0.1865, 0.0052, 0.1959], ["O", "8f", 0.0364, 0.2674, 0.9078], ["O", "8f", 0.0451, 0.3882, 0.4127], ["O", "8f", 0.0823, 0.1329, 0.1685], ["O", "8f", 0.125, 0.1245, 0.5528], ["O", "8f", 0.2196, 0.4078, 0.8284], ["O", "8f", 0.2263, 0.0705, 0.8542]], "relaxed_in": "r²SCAN", "starting_structure": "a measured one from the Crystallography Open Database"}, "values": {"formation_energy_with_its_atom_put_in_its_element_eV": 3.94, "the_same_with_no_atom_moved_eV": 4.53, "element_as": "O₂ molecules", "change_of_net_moment_muB": 0.0}, "ground_state": {"method": "r²SCAN", "program": "dft", "energy_above_hull_meV_per_atom": 0, "magnetic_order": "antiferromagnetic", "kind_of_order_is_decided_in_this_method": false}, "notes_on_the_results": {"notes": ["Of the sites that DFT relaxed, the cheapest is O5.", "Relaxing moves the nearest atom, P, by 0.23 Å inwards. The distances that shorten by 0.4 Å or more, to under 3.6 Å, are 1 Cu–P from 3.08 to 2.46 Å and 1 O–P from 3.70 to 3.17 Å.", "The crystal's gap in r²SCAN is 1.70 eV, and the vacancy leaves no level deep in it, and no free electrons or holes. Its empty levels lie down to about 0.1 eV under the conduction band, and its filled levels lie in the valence band or near it, so any electrons that it frees lie that low, which doesn't rule out a deep donor.", "A learned potential (PET-OMat) gave DFT its first guesses. It also pushed the atoms around this vacancy to look for other minima, and the lowest that it reached in that way led DFT to a higher form. From the undistorted crystal, DFT reached the same energy. Also relaxed: another O5, at the same energy (its largest move is O's 0.51 Å and its shortest new contact is Cu–P at 2.45 Å); O6, 0.03 eV higher (its largest move is O's 0.21 Å); another O6, 0.03 eV higher (its largest move is O's 0.21 Å); O2, 0.06 eV higher; another O2, 0.06 eV higher; O1, 0.20 eV higher; another O1, 0.21 eV higher; O4, 0.23 eV higher; O5 from a pushed guess, 0.23 eV higher; another O4, 0.23 eV higher; O3, 0.26 eV higher; another O3, 0.26 eV higher.", "The remaining notes are on the crystal's structure and ground state.", "The magnetic order is undecided, since the lowest states are too close to rank with confidence.", "The gap depends on the order: in r²SCAN and on the same k-points, another state, with a net moment of 0.5 μB per formula unit, has a gap that is 0.06 eV narrower.", "Without a U, the gap in r²SCAN of a compound with moments on an open d shell can be several times too narrow."]}, "run_times": {"this_property": ["The learned potential PET-OMat, relaxations of a supercell with a vacancy (107 atoms, 12 defect positions): 5.2 min on 16 vCPUs (Intel Xeon).", "r²SCAN relaxation in a fixed cell, 25 runs (6 k-points, spin-polarised): from 73 s (107 atoms, 5 steps) to 2.5 min (108 atoms, 7 steps) on 16 vCPUs (AMD EPYC), summing to 41 min.", "r²SCAN single point, 20 runs (spin-polarised): from 21 s (36 atoms, 18 k-points) to 2.2 min (107 atoms, 16 k-points) on 16 vCPUs (AMD EPYC), summing to 23 min.", "Together these used 18 vCPU-hours.", "Its runs, timed or not, include those on the perfect crystal, but not any shared ones behind its element's energy."]}}